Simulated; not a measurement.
{"formula": "ZrRu2IrB", "space_group": "P4/mmm", "property": "relaxed structure and formation energy", "method": {"name": "r²SCAN", "program": "dft", "known_error": "On alloys and other crystals with few anions or none in our tests, it missed measured formation enthalpies by 0.05 eV per atom and volumes by 1.5% on average. Its competing phases and elements may have used any of our builds. Put on one zero, their energies agreed within 0.13 meV per atom in nine of ten, but about one magnetic run in fifty ended in another state."}, "notes": ["A learned potential took the relaxation's first steps, and DFT finished it. No distortion of lower symmetry was looked for, except any that an order of spins or orbitals brings, so the crystal may be unstable against one.", "The values with spin–orbit coupling rest on a further run, with no atom moved. All the others leave it out.", "The hull is built from a list of measured and predicted phases of these elements, in the same method. Most of those were relaxed by a learned potential and then loosely by DFT, which in a few left the potential's cell as it was.", "In our tests the cohesive energies of 22 transition metals missed by 0.4 eV per atom on average, and a compound carries its elements' errors in proportion.", "The states at the Fermi level are averaged over about 0.1 eV.", "Our list of phases has no other structure of this formula, so none was compared."], "values": {"formation_energy_eV_per_atom": -0.635, "energy_above_hull_meV_per_atom": 0, "cohesive_energy_eV_per_atom": 6.95, "band_gap_eV": 0.0, "states_at_fermi_level_per_eV_per_atom": 0.27, "unenhanced_sommerfeld_coefficient_mJ_per_K2_per_mol_of_atoms": 0.64, "density_g_per_cm3": 11.87, "volume_Å3_per_atom": 13.89, "magnetic_order": "none", "formation_energy_with_spin_orbit_eV_per_atom": -0.626, "band_gap_with_spin_orbit_eV": 0.0, "states_at_fermi_level_with_spin_orbit_per_eV_per_atom": 0.27, "dimensions_of_bonding": 3, "is_polar": false, "nearest_neighbours_Å": {"Ir–B": 2.04, "Ru–B": 2.06, "Zr–Ru": 2.9}, "neighbours": {"Zr": "8 Ru at 2.90 Å and 4 Ir at 2.92 Å [cuboctahedron]", "Ru": "2 B at 2.06 Å (180° apart), 4 Zr at 2.90 Å, 4 Ir at 2.90 Å and 4 Ru at 2.92 Å", "Ir": "2 B at 2.04 Å (180° apart), 8 Ru at 2.90 Å and 4 Zr at 2.92 Å", "B": "2 Ir at 2.04 Å and 4 Ru at 2.06 Å [BIr₂Ru₄ octahedron]"}, "lowest_mixture_of_other_formulas": [{"formula": "Zr2Ru5B4", "space_group": "Pbam", "share_of_atoms": 0.321, "formation_energy_eV_per_atom": -0.605, "structure_is_by_analogy": true}, {"formula": "Zr2Ir6B", "space_group": "Fm-3m", "share_of_atoms": 0.3, "formation_energy_eV_per_atom": -0.887, "structure_is_from": "the Materials Project"}, {"formula": "Zr3Ru5B2", "space_group": "P4/mbm", "share_of_atoms": 0.25, "formation_energy_eV_per_atom": -0.678, "structure_is_from": "Alexandria"}, {"formula": "Ru", "share_of_atoms": 0.129}], "energy_above_that_mixture_meV_per_atom": -5}, "structure": {"cell": {"a": 4.125, "c": 4.08}, "sites": [["Zr", "1a", 0, 0, 0], ["Ru", "2e", 0, 0.5, 0.5], ["Ir", "1c", 0.5, 0.5, 0], ["B", "1d", 0.5, 0.5, 0.5]], "relaxed_in": "r²SCAN", "before_relaxation": {"source": "a calculated one from the Alexandria database", "space_group": "P4/mmm", "cell": {"a": 4.156, "c": 4.116}, "sites": [["Zr", "1a", 0, 0, 0], ["Ru", "2e", 0, 0.5, 0.5], ["Ir", "1c", 0.5, 0.5, 0], ["B", "1d", 0.5, 0.5, 0.5]]}}, "notes_on_the_results": {"notes": ["The formation energy is relative to ω-Zr (lower in r²SCAN than its usual form), hcp Ru, fcc Ir and α-rhombohedral B.", "No lower state came from starting with parallel spins.", "Its electrons could fill whole bands, but these overlap the next by at least 1.83 eV."]}, "run_times": {"relaxation_and_ground_state": ["The learned potential PET-MAD, first guess at the structure, which DFT may not use (5 atoms): 13 s on 4 vCPUs (AMD EPYC).", "r²SCAN single point, 5 runs (5 atoms): from 5 s (432 k-points, light settings) to 11 s (1,296 k-points) on 4 vCPUs (AMD EPYC), summing to 45 s.", "r²SCAN relaxation (5 atoms, 588 k-points, 5 steps): 11 s on 4 vCPUs (AMD EPYC).", "r²SCAN single point with band energies (5 atoms, 600 k-points, bands at 283 k-points): 10 s on 4 vCPUs (AMD EPYC).", "r²SCAN single point with density of states (5 atoms, 250 k-points, 2,000-point k-mesh for the density of states): 11 s on 4 vCPUs (AMD EPYC).", "r²SCAN+SOC single point with density of states (5 atoms, 250 k-points, 2,000-point k-mesh for the density of states): 11 s on 16 vCPUs (AMD EPYC).", "Together these used 8.9 vCPU-minutes."]}}